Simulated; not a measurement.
{"formula": "MnTa3S6", "space_group": "P6_322", "property": "magnetocrystalline anisotropy and orbital moments", "method": {"name": "r²SCAN with spin–orbit coupling, in the projected form, by second variation, summed by tetrahedra, without the spins' canting", "program": "dft", "known_error": "On 20 ferromagnetic metals in our tests, given their measured structures and orders, it had the measured easy direction for 16 and the anisotropy constant within a factor of two for 10, but another order can reverse its sign. r²SCAN has no unique form for spins that can tilt. On 60 random magnets with small cells, in the DFT code but with smearing, older PAW data and coarser k-meshes, the spin–orbit part in its multicollinear form, which we trust less, differed from the projected form's by a median of 21%, and had the other sign for 6."}, "notes": ["With so heavy an element, second variation can be a third off a self-consistent result.", "The anisotropy is for 0 K, and includes the dipolar energy. We haven't tested the orbital moments against measurements.", "An element's sites are numbered as they come in the structure.", "The remaining notes are on the crystal's structure and ground state.", "Without a U, r²SCAN can turn an insulating sulfide or selenide with moments into a metal, as r²SCAN did GaV₄S₈ in our tests, though most such metals had no gap in HSE06 either.", "r²SCAN can give a metal moments that are too large, or that the real one lacks, and can choose the wrong order."], "caution": "Some of these results are doubtful; see the notes after them.", "structure": {"cell": {"a": 5.788, "c": 12.638}, "sites": [["Mn", "2c", "1/3", "2/3", 0.25], ["Ta", "2a", 0, 0, 0], ["Ta", "4f", "1/3", "2/3", 0.5011], ["S", "12i", -0.0023, 0.3304, 0.1232]], "relaxed_in": "r²SCAN", "starting_structure": "a calculated one from the Materials Project"}, "values": {"anisotropy_constant_MJ_per_m3": -0.39, "anisotropy_energy_meV_per_magnetic_atom": -0.45, "easy_plane_at_right_angles_to": "c", "direction_is_clear_of_the_k_point_error": false, "spin_magnetisation_T": 0.27, "orbital_moments_μB": {"spins along c": {"Mn": 0.014, "Ta1": 0.022, "Ta2": 0.021}, "spins along a": {"Mn": 0.021, "Ta1": -0.003, "Ta2": -0.006}}}, "ground_state": {"method": "r²SCAN", "program": "dft", "energy_above_hull_meV_per_atom": 0, "magnetic_order": "ferromagnetic"}, "notes_on_the_results": {"notes": ["Spin–orbit coupling is added to the collinear state by second variation. In r²SCAN the spin moments within atomic spheres are Mn 4.15, Ta2 −0.06 μB.", "The spins come out lying in the plane at right angles to c. Along c they cost 0.45 meV per magnetic atom more, so K = −0.395 MJ/m³, to within about 0.246 from the k-points and how they are summed. K is too near its error, so which direction is easier isn't settled.", "In meV per magnetic atom, the energy along a less that along c is made of −0.392 from spin–orbit coupling in second variation with smearing, −0.043 from removing the smearing and −0.017 from the dipolar fields between the atoms (without a sample's shape). Half the change in each element's spin–orbit energy is Mn −0.315, Ta −0.093, S −0.029. That splits what two elements cause together equally between them, and would add up to the first part if second order were exact.", "Orbital moments are means over a site's atoms, projected on orthogonalised (Löwdin) atomic orbitals, in second variation, and positive where parallel to the atom's spin.", "The anisotropy field 2|K|/M would be 3.64 T, but no field, magnetic hardness or energy product is given as a value, since K's sign isn't settled.", "The dipolar part is summed over the spin density of the run without spin–orbit coupling. It leaves out each atom's field on itself, taking an atom to be all the points that lie nearest to it.", "In its projected form, r²SCAN sees the spin density only along the direction that is being tested, so a tilt of the spins away from that direction has no exchange field. Symmetry lets the spins cant when they lie along some of these directions. The projected form leaves out the energy of that canting, which can exceed the whole anisotropy, and reverse its sign.", "The finest k-mesh has 3,969 points. The directions' energies are summed on it by tetrahedra, which have no smearing but converge more slowly with the k-mesh. The density, the spin and orbital moments and the elements' shares have a Gaussian smearing of 0.1 eV. The PAW data and the cutoff, of 528 eV, are the defaults of the DFT code."]}, "run_times": {"this_property": ["r²SCAN single point (20 atoms, 147 k-points, spin-polarised): 28 s on 8 vCPUs (Intel Xeon).", "NumPy and SciPy, dipolar sum over the spin density: 10 s on 8 vCPUs (Intel Xeon).", "r²SCAN single point with force-theorem magnetic anisotropy, continued from the converged state, 2 runs (20 atoms, 147 k-points, spin-polarised): 4.8 min (1,176-point k-mesh for the non-self-consistent bands) and 13 min (3,969-point k-mesh for the non-self-consistent bands) on 8 vCPUs (Intel Xeon).", "Together these used 2.5 vCPU-hours."]}}